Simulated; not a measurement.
{"material": "ZrNi₃ on 4H-SiC(0001)", "family": "contacts to silicon carbide", "design": {"semiconductor": "4H-SiC", "face": "(0001)", "contact": "ZrNi3"}, "name": "ZrNi₃ on 4H-SiC(0001)", "semiconductor": "4H-SiC", "semiconductor_face": "(0001)", "contact": "ZrNi3", "contact_structure": "relaxed from COD 1523228", "contact_space_group": "P6_3/mmc", "spin": "none, so any magnetic order is left out", "terminating_element": null, "segregated_element": null, "method": "Periodic cells of alternating semiconductor and contact, each with two interfaces and its own orientation of the contact, which takes the strain. The learned potential PET-MAD chose each cell's endings and arrangement. Our DFT code then relaxed all but the semiconductor's middle in r²SCAN (PAW, 480 eV). A barrier joins r²SCAN's Fermi level to the bulk's HSE06 band edges through the electrostatic potential in that middle, with spin–orbit coupling in the valence edge. It is the named face's, and the interface energy is the mean of that face's and the opposite one's. The interface energy is against the bulk semiconductor and the strained contact, whose strain energy is the learned potential's, at the chemical potentials given, which are in the middle of any range that is left free, and against the pure element for any added atoms. That with no reservoir has each cell at the potentials that favour it least, of those that the two crystals allow. A relaxation has settled once its forces are under 0.12 eV/Å and the next step promises under 0.03 eV, or once they are under 0.35 eV/Å and two steps have gained under 0.03 eV.", "check_against_measurements": {"summary": "This method failed its comparison with measurements on such contacts. Against 8 published barriers of cleanly laid or reacted contacts on bare 6H-SiC, it was 0.39 eV off (root mean square), and 0.18 eV too high on average. Seven more, on oxygen-covered 3C-SiC, were 0.71 eV too low. Over all 15, the difference between two contacts was 0.51 eV off, which is worse than the 0.41 eV of predicting none, and had the right sign in only 12 of 23 pairs that differ by 0.2 eV or more. Most compounds, and interface energies, are unchecked. The calculated gaps are 0.11 to 0.14 eV under the measured ones in Hara's thesis (Kyoto University). So these values are this method's, and aren't known to be a real contact's.", "properties": {}}, "notes": ["with one cell, the barrier is that of the arrangement found, and another search could give a different one", "on this polar face the barrier is rough, as the potential's slope in the semiconductor's middle is followed in a straight line to the face", "every interface is clean and at 0 K; the search lets the outer 3 to 4 Å of each crystal mix, which for a reactive metal can take up most or all of the contact, as that may be only 11 Å thick", "the search is short and can miss the lowest arrangement, and the barriers have no image lowering or band bending", "the k-mesh is shifted to leave out the zone's centre, so states at a band's very edge aren't sampled; a negative barrier means that the Fermi level lies in the band, and its size is rough", "VASP supplied the band edges' small steps from the k-mesh to the true extrema, and the spin–orbit shift", "the search could add or remove outer atoms, so the element that meets the contact needn't be the one that usually ends this face"], "electron_barrier_eV": 1.31, "hole_barrier_eV": 1.83, "hse06_band_gap_eV": 3.14, "interface_energy_J_per_m2": 0.89, "interface_energy_with_no_reservoir_J_per_m2": 1.33, "values_are": "means over the cells", "cells_without_a_result": 0, "barrier_standard_error_eV": 0.27, "barrier_standard_error_is": "from the 0.27 eV by which such a contact's cells usually scatter", "chemical_potentials_against_the_elements_eV": {"Si": -0.36, "C": -0.36, "Zr": -0.89, "Ni": -0.3}, "cells": [{"contact_face": "(0001)", "contact_strains_percent": [1.1, 1.1], "area_angstrom2": 24.6, "formula": "C24Ni23Si27Zr8", "electron_barrier_eV": 1.31, "hole_barrier_eV": 1.83, "interface_energy_J_per_m2": 0.89, "rough_electron_barrier_at_the_opposite_face_eV": 1.95, "k_mesh": [6, 6, 1], "largest_force_eV_per_angstrom": 0.067, "relaxation_settled": true, "thickest_mixed_layer_angstrom": 0.2, "contact_atoms": 31, "contact_atoms_over_3.6_angstrom_from_the_semiconductors": 20, "structure_from_the_learned_potential": {"lattice_angstrom": [[0.0, 5.327, 0.0], [-4.614, -2.664, 0.0], [1.677, 0.942, 38.614]], "species": ["Zr", "Ni", "Ni", "Ni", "Ni", "Ni", "Ni", "Zr", "Si", "Si", "C", "C", "C", "Si", "Si", "Si", "C", "C", "C", "Si", "Si", "Si", "C", "C", "C", "Si", "Si", "Si", "C", "C", "C", "Si", "Si", "Si", "C", "C", "C", "Si", "Si", "Si", "C", "C", "C", "Si", "Si", "Si", "C", "C", "C", "Si", "Si", "Si", "C", "C", "C", "Si", "Si", "Si", "Zr", "Ni", "Ni", "Si", "Ni", "Ni", "Ni", "Zr", "Ni", "Ni", "Ni", "Zr", "Ni", "Ni", "Ni", "Zr", "Ni", "Ni", "Ni", "Zr", "Ni", "Ni", "Ni", "Zr"], "cartesian_positions_angstrom": [[-4.616, -0.892, -13.414], [-2.274, 3.167, -13.19], [-0.076, 4.435, -13.19], [-2.273, 0.379, -13.188], [-0.789, 3.127, -11.194], [-3.043, -0.889, -11.192], [-0.782, 0.409, -11.193], [-3.075, 1.772, -10.56], [-4.614, -0.892, -9.678], [-1.536, 4.435, -9.615], [-3.077, 1.774, -7.979], [-4.615, -0.89, -7.832], [-1.539, 4.438, -7.793], [-3.082, 3.496, -7.251], [-1.583, 0.918, -7.251], [-4.565, 0.908, -7.252], [-1.544, 0.894, -5.351], [-3.078, -1.786, -5.35], [-4.604, 0.89, -5.35], [-4.614, -0.888, -4.729], [-1.538, 4.439, -4.733], [-3.075, 1.775, -4.717], [-4.614, -0.888, -2.836], [-1.538, 4.44, -2.836], [-3.076, 1.776, -2.836], [-3.076, 0.0, -2.205], [0.0, 0.0, -2.205], [-1.538, 2.664, -2.205], [-3.076, 0.0, -0.312], [0.0, 0.0, -0.312], [-1.538, 2.664, -0.312], [-4.614, -0.888, 0.312], [-1.538, 4.44, 0.312], [-3.076, 1.776, 0.312], [-4.614, -0.888, 2.199], [-1.538, 4.44, 2.199], [-3.076, 1.776, 2.199], [-1.538, 0.888, 2.83], [-3.076, -1.776, 2.83], [-4.614, 0.888, 2.83], [-1.534, 0.891, 4.727], [-3.075, -1.779, 4.727], [-4.616, 0.891, 4.727], [-4.607, -0.882, 5.349], [-1.544, 4.444, 5.35], [-3.075, 1.769, 5.351], [-1.549, -0.881, 7.242], [-4.602, -0.877, 7.242], [-3.074, 1.764, 7.244], [-4.615, 2.668, 7.84], [-1.536, 2.667, 7.848], [-3.075, -0.003, 7.919], [-4.616, 2.669, 9.697], [-1.538, 2.666, 9.718], [-3.076, -0.008, 9.91], [-3.085, 1.843, 10.358], [-1.45, 4.398, 10.434], [-0.079, 1.733, 10.443], [-3.002, 0.063, 12.594], [-0.595, 1.313, 12.647], [-0.771, 4.08, 12.649], [-3.279, 2.689, 12.705], [-3.783, 1.484, 14.731], [-1.313, 0.059, 14.768], [-3.752, -1.372, 14.777], [-1.393, 2.7, 14.852], [-3.068, 2.712, 16.897], [-0.568, 4.158, 16.895], [-0.567, 1.27, 16.904], [-2.939, 0.053, 16.912], [-3.765, 1.482, 19.021], [-3.765, -1.38, 19.022], [-1.288, 0.05, 19.022], [-1.402, 2.715, 19.016], [-3.052, 2.714, 21.132], [-0.575, 4.143, 21.133], [-0.576, 1.286, 21.133], [-2.938, 0.05, 21.148], [-3.779, 1.507, 23.246], [-3.78, -1.404, 23.246], [-1.257, 0.051, 23.247], [-1.402, 2.714, 23.264]]}, "structure_relaxed_in_r2scan": {"lattice_angstrom": [[0.0, 5.327, 0.0], [-4.614, -2.664, 0.0], [1.676, 0.94, 38.612]], "species": ["Zr", "Ni", "Ni", "Ni", "Ni", "Ni", "Ni", "Zr", "Si", "Si", "C", "C", "C", "Si", "Si", "Si", "C", "C", "C", "Si", "Si", "Si", "C", "C", "C", "Si", "Si", "Si", "C", "C", "C", "Si", "Si", "Si", "C", "C", "C", "Si", "Si", "Si", "C", "C", "C", "Si", "Si", "Si", "C", "C", "C", "Si", "Si", "Si", "C", "C", "C", "Si", "Si", "Si", "Zr", "Ni", "Ni", "Si", "Ni", "Ni", "Ni", "Zr", "Ni", "Ni", "Ni", "Zr", "Ni", "Ni", "Ni", "Zr", "Ni", "Ni", "Ni", "Zr", "Ni", "Ni", "Ni", "Zr"], "cartesian_positions_angstrom": [[-4.614, -0.889, -13.397], [-2.267, 3.175, -13.201], [-0.079, 4.44, -13.198], [-2.266, 0.376, -13.197], [-0.787, 3.132, -11.204], [-3.046, -0.891, -11.204], [-0.784, 0.415, -11.198], [-3.077, 1.773, -10.529], [-4.612, -0.886, -9.658], [-1.54, 4.434, -9.605], [-3.076, 1.774, -7.983], [-4.614, -0.89, -7.823], [-1.538, 4.437, -7.793], [-3.08, 3.503, -7.25], [-1.577, 0.912, -7.25], [-4.571, 0.907, -7.25], [-1.545, 0.894, -5.348], [-3.078, -1.787, -5.348], [-4.604, 0.89, -5.348], [-4.614, -0.888, -4.731], [-1.538, 4.439, -4.735], [-3.076, 1.775, -4.718], [-4.614, -0.888, -2.836], [-1.538, 4.44, -2.836], [-3.076, 1.776, -2.836], [-3.076, 0.0, -2.205], [0.0, 0.0, -2.205], [-1.538, 2.664, -2.205], [-3.076, 0.0, -0.312], [0.0, 0.0, -0.312], [-1.538, 2.664, -0.312], [-4.614, -0.888, 0.312], [-1.538, 4.44, 0.312], [-3.076, 1.776, 0.312], [-4.614, -0.888, 2.199], [-1.538, 4.44, 2.199], [-3.076, 1.776, 2.199], [-1.538, 0.888, 2.83], [-3.076, -1.776, 2.83], [-4.614, 0.888, 2.83], [-1.535, 0.889, 4.728], [-3.078, -1.779, 4.729], [-4.618, 0.891, 4.728], [-4.609, -0.881, 5.349], [-1.547, 4.443, 5.349], [-3.076, 1.767, 5.348], [-1.551, -0.881, 7.242], [-4.608, -0.878, 7.244], [-3.078, 1.763, 7.241], [-4.616, 2.667, 7.842], [-1.543, 2.666, 7.851], [-3.079, -0.003, 7.919], [-4.616, 2.67, 9.695], [-1.552, 2.666, 9.717], [-3.083, -0.006, 9.921], [-3.091, 1.854, 10.373], [-1.446, 4.394, 10.434], [-0.101, 1.73, 10.454], [-2.989, 0.039, 12.554], [-0.616, 1.312, 12.658], [-0.765, 4.064, 12.636], [-3.344, 2.675, 12.731], [-3.757, 1.464, 14.721], [-1.311, 0.057, 14.766], [-3.726, -1.358, 14.785], [-1.381, 2.71, 14.844], [-3.044, 2.712, 16.9], [-0.554, 4.154, 16.885], [-0.562, 1.284, 16.896], [-2.925, 0.052, 16.897], [-3.756, 1.484, 19.016], [-3.756, -1.378, 19.018], [-1.277, 0.053, 19.017], [-1.392, 2.72, 19.015], [-3.045, 2.716, 21.133], [-0.572, 4.145, 21.135], [-0.574, 1.29, 21.134], [-2.935, 0.051, 21.129], [-3.77, 1.501, 23.241], [-3.771, -1.394, 23.241], [-1.265, 0.054, 23.243], [-1.398, 2.718, 23.278]]}}], "notes_on_the_results": {"notes": ["the search could add or remove atoms at the chemical potentials given, as if from a reservoir, and the interface energy includes what that gained; had the two crystals been their only source, with pure elements left over, the same cells would give 1.33 J/m², or less if those elements reacted in turn"]}, "run_times": ["structure search with the learned potential PET-MAD (82 atoms): 554 s on 16 vCPUs (AMD EPYC).", "r²SCAN relaxation in our DFT code (82 atoms): 71 s on 16 vCPUs (AMD EPYC).", "r²SCAN single point in our DFT code (82 atoms): 234 s on 16 vCPUs (AMD EPYC)."]}